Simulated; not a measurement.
{"formula": "IrZn4", "space_group": "Im-3m", "property": "electric field gradients and quadrupole couplings", "method": {"name": "r²SCAN", "program": "dft", "known_error": "In our tests on 74 crystals, 83 quadrupole couplings of various elements lay typically 10% from the measured ones, and within 25% four times in five, though small ones can be far off."}, "notes": ["The gradients are for atoms at rest. Vzz is the tensor's principal value of largest size. A coupling is the size of eQVzz/h, for the isotope's tabulated quadrupole moment Q (Stone, IAEA, INDC(NDS)-0833, 2021).", "Spin–orbit coupling is left out, which can move the gradients at and beside Ir. In our tests it moved some heavy elements' by next to nothing, and Bi's in Bi₂Se₃ by over half."], "caution": "The crystal's structure or ground state is in some doubt; see the notes after the results.", "structure": {"cell": {"a": 5.709}, "sites": [["Ir", "2a", 0, 0, 0], ["Zn", "8c", 0.25, 0.25, 0.25]], "relaxed_in": "r²SCAN", "starting_structure": "a calculated one from the Alexandria database"}, "values": {"sites": {"Ir": {"Vzz_1e21_V_per_m2": 0.0}, "Zn": {"Vzz_1e21_V_per_m2": -14.3, "asymmetry": 0.0, "Vzz_axis": "along ⟨111⟩ (towards a neighbouring Ir)", "isotope": "67Zn", "quadrupole_coupling_size_MHz": 42.1, "highest_NQR_line_MHz": 12.6}}}, "ground_state": {"method": "r²SCAN", "program": "dft", "energy_above_hull_meV_per_atom": 102, "magnetic_order": "none"}, "notes_on_the_results": {"notes": ["Among the atoms of Zn, Vzz lies along 4 different directions.", "The remaining notes are on the crystal's structure and ground state.", "The crystal lies 102 meV per atom above another structure of this formula, one built by analogy with a form of LiZn₄, in space group C2/c."]}, "run_times": {"this_property": ["r²SCAN single point with electric field gradients, 2 runs (5 atoms): 12 s (13×13×13 k-mesh) and 19 s (17×17×17 k-mesh) on 4 vCPUs (Intel Xeon)."]}}